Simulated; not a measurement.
{"formula": "CsFeCr2O8", "space_group": "C2/m", "property": "band gap", "method": {"name": "HSE06, without phonons or spin–orbit coupling", "program": "dft", "known_error": "In our tests on 44 magnetic insulators of 3d metals, HSE06 missed the measured gap, mostly an edge of absorption, by 0.7 eV on average, and was usually too wide."}, "notes": ["Whether the gap is direct is judged in the zone of the magnetic cell, which is twice as large as the crystal's primitive cell and folds its bands.", "Excitations within a partly filled d shell can absorb light far below this gap.", "The remaining notes are on the crystal's structure and ground state.", "r²SCAN+U can choose the wrong magnetic order, or give one to a crystal that really has none."], "values": {"band_gap_eV": 3.14, "gap_type": "direct", "least_direct_gap_eV": 3.14, "sizes_of_the_largest_moments_within_atomic_spheres_μB": {"Fe": 4.04}}, "structure": {"cell": {"a": 8.799, "b": 5.508, "c": 8.467, "beta": 95.96}, "sites": [["Cs", "2a", 0, 0, 0], ["Fe", "2c", 0, 0, 0.5], ["Cr", "4i", 0.3753, 0, 0.6884], ["O", "4i", 0.2251, 0, 0.557], ["O", "4i", 0.3268, 0, 0.8655], ["O", "8j", 0.0209, 0.2527, 0.335]], "relaxed_in": "r²SCAN+U (U = 2.5 eV on Fe and 1 eV on Cr)", "starting_structure": "a guess, made by putting other elements into another crystal's structure, and relaxing or resizing it with learned potentials"}, "ground_state": {"method": "r²SCAN+U", "program": "dft", "energy_above_hull_meV_per_atom": 0, "band_gap_eV": 2.23, "magnetic_order": "antiferromagnetic"}, "run_times": {"this_property": ["HSE06 single point with band energies (24 atoms, 16 k-points, bands at 5 k-points, spin-polarised): 90 s on 16 vCPUs (Intel Xeon)."]}}